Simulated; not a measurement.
{"formula": "BiNbO4", "space_group": "Cmc2_1", "property": "Pockels effect", "method": {"name": "r²SCAN perturbation theory for χ⁽²⁾, the Raman tensors, the Born charges and the vibrations at Γ, in a clamped cell at 0 K and at low optical frequency", "program": "The DFT code, with our own scripts for combining those by Veithen, Gonze and Ghosez's formula", "known_error": "In our tests of χ⁽²⁾, from which the electrons' part follows, on 17 crystals with gaps over 1.5 eV in r²SCAN, a main entry was typically 15% from the one measured with infrared light and at worst 3 times it, in NaNO₂, and small entries were far rougher."}, "notes": ["The electrons' response keeps r²SCAN's own gap, which is about 2.8 eV on its k-mesh, though a mesh can miss the band edges. The electrons' part of r doesn't rest on the vibrations, and is given for its own best directions.", "Where a cation has a lone pair, as Pb, Bi and Sn can, r²SCAN can greatly overstate the polar distortion, as it did in PbTiO₃ and Sn₂P₂S₆.", "The tests that give the known error had no compound of Bi.", "The values leave out spin–orbit coupling.", "The remaining notes are on the crystal's structure and ground state.", "With spin–orbit coupling a gap in r²SCAN is usually too narrow, so it needn't be nearer the real one than the gap without."], "caution": "Some of these results are doubtful; see the notes after them.", "structure": {"cell": {"a": 3.915, "b": 15.106, "c": 5.645}, "sites": [["Bi", "4a", 0, 0.1923, 0], ["Nb", "4a", 0, 0.4177, 0.0444], ["O", "4a", 0, 0.0933, 0.582], ["O", "4a", 0, 0.3009, 0.276], ["O", "4a", 0, 0.3241, 0.806], ["O", "4a", 0, 0.4805, 0.3622]], "relaxed_in": "r²SCAN", "starting_structure": "a calculated one from the Open Quantum Materials Database"}, "values": {"largest_r_pm_per_V": null, "largest_n3r_pm_per_V": null, "largest_n3r_over_the_permittivity_along_the_field_pm_per_V": null, "largest_electrons_part_pm_per_V": 2.16, "refractive_indices_for_light_polarised": {"along a": 2.519, "along b": 2.366, "along c": 2.402}}, "ground_state": {"method": "r²SCAN", "program": "dft", "energy_above_hull_meV_per_atom": 25, "magnetic_order": "none"}, "notes_on_the_results": {"notes": ["No r is given. A vibration at Γ is imaginary, at 119i cm⁻¹, so in r²SCAN the crystal would distort, unless zero-point motion or heat holds it. The ions' response is given only at a minimum. That vibration's kinetic energy is 50% O and 49% Nb. Moving the atoms along the vibration at 119i cm⁻¹ would lower the space group to Cc.", "The k-points, the basis and the real-space grids leave an error of up to about 9% of the largest entry of χ⁽²⁾. That is the program's own bound, whose part from the k-points was 2 to 25 times the true error in our tests.", "The remaining notes are on the crystal's structure and ground state.", "The crystal lies 25 meV per atom above another structure of this formula, a measured one (COD 1532718) in space group Pnna.", "Without spin–orbit coupling, a wide gap in r²SCAN of an oxide of Bi is typically within about 10% of the measured edge of absorption."]}, "run_times": {"this_property": ["r²SCAN DFPT Raman tensors and χ⁽²⁾ with their ground state (12 atoms, 48 k-points, 384-point k-mesh for the field's response in a reduced basis): 8.9 min on 16 vCPUs (AMD EPYC).", "r²SCAN DFPT Γ-point phonons, permittivity and Born charges with their ground state (12 atoms, 48 k-points, 48-point k-mesh for the field's response in a reduced basis): 2.5 min on 16 vCPUs (AMD EPYC).", "Together these used 3.1 vCPU-hours."]}}